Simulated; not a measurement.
{"step": "Al(N(CH3)2)* → Al* + N(CH3)2*", "face": "θ-CuAl₂(001)", "about": "Part of a network of reactions for the thermal atomic layer deposition of CuAl2 on itself. The slab was cut from the crystal at rev-vdW-DF2's lattice (a = 6.044, c = 4.870 Å), and is 7.1 Å thick, with its lowest 55% of atoms held and Al outermost. In rev-vdW-DF2 it had the lowest surface energy of 29 endings of 9 low-index faces that aren't polar, each in its smallest cell, at chemical potentials midway between those of the film's equilibria with its two neighbouring solids. In rev-vdW-DF2's tests of this slab with Cl, CO and an adatom, a finer k-mesh than the energies' moved an energy of adsorption by up to 0.07 eV (5.8%), a wider cell (where the site was the same) by 0.02 eV (1.8%), and more held layers by 0.10 eV (8.0%), where the percentages are of those energies' mean size. The film is taken to be this form of the crystal, though it may grow in another, or be amorphous.", "method": "Plane-wave PAW DFT in our DFT code. rev-vdW-DF2 made the structures and vibrations, from starts that learned potentials proposed, and r²SCAN+rVV10, optB88-vdW and RPBE are single points on those structures. optB88-vdW is close kin to rev-vdW-DF2, so their agreement shows little, and RPBE has no dispersion, so it binds large fragments too weakly. A star marks what is adsorbed. Each fragment is alone in its cell on a clean face, where a film that grows is crowded and rough. Energies are electronic, with no zero-point energy unless they say so. The slab is Al64Cu24, with its lowest 48 atoms held, in a cell of 1.46 nm² by 25 Å, with a dipole correction. Its k-mesh is 3×3 for structures and 3×3 for energies, which are extrapolated from a Gaussian smearing of 0.2 eV. Each energy had a search for lower electronic states. rev-vdW-DF2's also tested for a magnet, and the other methods have spin only where it found one. Wavenumbers are with the slab held still, so by the reduced mass the stretch of a bond to one of its atoms is too low, by up to about half where that atom is much the lighter. Reactants and products are each at their lowest found, and apart, from runs that aren't among those timed here. Atoms count as bonded within 1.22 times the sum of their covalent radii plus 0.1 Å, and hollows of different stacking aren't told apart.", "search": "The learned potential PET-MAD began 18 scans and 40 guesses with the bonds half made, and refined the lowest, which it also tried at 24 other places. Another learned potential climbed from 32 copies of the lowest tops. DFT tried 4 of the lowest paths, and a lower one may exist. Moves between sites and conformers are taken to be faster than the step. One calculator jumped between all these structures, which is the likely cause of any warning on its trajectory's energy.", "known_errors": ["Against 15 barriers of small molecules on Ru, Rh, Ir and NiAl, derived from measurements (three are those of functionals that match molecular beams, one of them RPBE), the mean absolute error was 0.41 eV (46% of the mean size) in rev-vdW-DF2, 0.50 (55%) in r²SCAN+rVV10, 0.35 (39%) in optB88-vdW and 0.16 (18%) in RPBE. On average rev-vdW-DF2 put the 7 from the gas 0.56 eV (77%) too low, the 5 splittings on the surface 0.29 eV (31%) too low and the 3 recombinations 0.28 eV (22%) too high. In rev-vdW-DF2, 29 differences between them of over 0.2 eV (0.87 on average) were 58% off, and 86% had the right sign. So rev-vdW-DF2 missed our pass mark (0.2 eV and 25%, with differences under 50% off and 85% right in sign). RPBE met it. Trends between faces are barely tested. No measured case had a halogen, a precursor or a large ligand, or was on Mo or a silicide.", "In all 26 whole reactions that were checked against tabulated enthalpies (of metal halides, carbonyls and RuO₄), all four methods put the way from the gaseous precursor to the film too far uphill, by a mean 1.6 to 1.9 eV a molecule (47% to 57% of the mean size). Their spread doesn't show this error, and how it's shared among the steps is unknown.", "A random 162 steps were searched again on PET-MAD alone, about three times as hard and from another seed. In rev-vdW-DF2 its top was over 0.1 eV lower (about 14% of a typical barrier) in 24, and that much higher in 11. Only 10 of the lower ones were converged saddles that lead to the products, and those were at most 0.5 eV lower.", "As a test of the program alone, VASP made r²SCAN+rVV10 single points on the same structures for 1099 steps of smaller fragments without spin. Its barriers differed from our DFT code's by a mean 0.004 eV (0.6% of their mean size), and by at most 0.03."], "outcome": "The top is a saddle that was converged on DFT's forces, with a negative curvature along its mode. DFT relaxations from its two sides gave the structures before and after it. Those could stop at 0.05 eV/Å, so either may be a shelf and no true minimum.", "top_above_the_reactants_eV": {"rev-vdW-DF2": 0.58, "r²SCAN+rVV10": 0.73, "optB88-vdW": 0.55, "RPBE": 0.49, "range": "0.24 eV, 41% of their mean size (0.18 eV without RPBE)"}, "reaction_energy_eV": {"rev-vdW-DF2": -0.05, "r²SCAN+rVV10": -0.18, "optB88-vdW": -0.03, "RPBE": -0.04, "range": "0.15 eV, of values near zero (0.15 eV without RPBE)", "signs": "too near zero to tell"}, "rates": {"about": "By transition-state theory, at kT/h over the highest in free energy of the top and the two sides, with no tunnelling, diffusion or count of equivalent paths. Where two fragments meet, a constant is per site, and is to be multiplied by both coverages. The adsorbate's atoms vibrate harmonically on a rigid slab, with imaginary modes and those under 50 cm⁻¹ raised to that, which understates the entropy of what is loosely bound.", "°C": [200, 300, 400], "forward": {"rev-vdW-DF2_zero_point_change_to_the_top_eV": -0.05, "rev-vdW-DF2_prefactor_over_the_top_at_300_°C_per_s": "1.3e+13", "log10_rate_constant_per_s": {"rev-vdW-DF2": [7.4, 8.4, 9.2], "r²SCAN+rVV10": [5.8, 7.1, 8.0], "optB88-vdW": [7.7, 8.7, 9.4], "RPBE": [8.3, 9.2, 9.8], "range": [2.5, 2.1, 1.8], "range_without_RPBE": [1.9, 1.6, 1.4]}}, "backward": {"rev-vdW-DF2_zero_point_change_to_the_top_eV": -0.02, "rev-vdW-DF2_prefactor_over_the_top_at_300_°C_per_s": "5.3e+12", "log10_rate_constant_per_s": {"rev-vdW-DF2": [6.2, 7.4, 8.2], "r²SCAN+rVV10": [3.2, 4.9, 6.1], "optB88-vdW": [6.7, 7.8, 8.5], "RPBE": [7.2, 8.2, 8.8], "range": [4.0, 3.3, 2.7], "range_without_RPBE": [3.5, 2.9, 2.4]}}}, "in_rev-vdW-DF2": {"apart": {"Al(N(CH3)2)*": "Al to 4 Al and 1 Cu; N to 1 Al", "Al*": "Al to 4 Al and 1 Cu", "N(CH3)2*": "N to 2 Al"}, "along_the_path": {"before": {"eV_against_the_top_on_the_structures_mesh": -0.59, "parting_Al1–N6_Å": 2.01, "bonded": "Al to 4 Al and 1 Cu; N to 1 Al"}, "top": {"eV_against_the_top_on_the_structures_mesh": 0.0, "parting_Al1–N6_Å": 3.24, "bonded": "Al to 4 Al and 1 Cu; N to 1 Al"}, "after": {"eV_against_the_top_on_the_structures_mesh": -0.62, "parting_Al1–N6_Å": 4.14, "bonded": "Al to 4 Al and 1 Cu; N to 2 Al"}}, "at_the_top": {"bonds_to_the_slab_Å": {"Al1–Cu(s)": [2.65], "Al1–Al(s)": [2.67, 2.69, 2.69, 2.89], "N6–Al(s)": [1.86]}, "own_bonds_Å": {"C2–N6": 1.46, "N6–C7": 1.45}, "bader_charge_e": -0.6, "bader_charges_e": {"Al1": 0.17, "C2": 0.34, "N6": -1.36, "C7": 0.34}, "work_function_eV": {"clean": 4.06, "with_it": 4.04}, "d_band_centre_of_the_bonded_atoms_when_clean_eV": -3.8, "largest_move_of_a_slab_atom_Å": 0.55, "wavenumbers_cm-1": "50i 79 91 121 169 189 198 209 244 267 280 494 933 1034 1061 1104 1135 1216 1380 1399 1404 1418 1430 1449 2849 2858 2890 2899 2934 2969", "structure_Å": "Al1 0.00 0.00 1.65; C2 -0.55 -3.17 3.23; H3 -0.85 -4.10 3.74; H4 0.41 -3.35 2.72; H5 -0.38 -2.40 4.00; N6 -1.57 -2.76 2.27; C7 -2.83 -2.52 2.94; H8 -2.78 -1.63 3.61; H9 -3.64 -2.35 2.22; H10 -3.12 -3.38 3.57; Cu(s) -0.07 -0.25 -0.99; Al(s) 0.98 1.92 0.08; Al(s) 1.87 -1.33 0.26; Al(s) -2.12 0.78 0.20; Al(s) -1.19 -2.36 0.49"}}, "run_times": ["a search for a fragment's poses with the learned potential PET-MAD (98 atoms): 475 s on 16 vCPUs (AMD EPYC).", "a search for a step's saddles with the learned potential PET-MAD (98 atoms): 1,332 s on 16 vCPUs (Intel Xeon).", "rev-vdW-DF2 search for a saddle and its ends in our DFT code, with the learned potential PET-MAD choosing the steps, 2 runs (98 atoms): 612 to 2,514 s each on 16 vCPUs (AMD EPYC, Intel Xeon).", "rev-vdW-DF2 relaxation of a slab in our DFT code (88 atoms): 45 s on 16 vCPUs (AMD EPYC).", "rev-vdW-DF2 single point on a slab in our DFT code, with a search for lower electronic states, 3 runs (88 to 98 atoms): 29 to 671 s each on 16 vCPUs (AMD EPYC, Intel Xeon).", "r²SCAN+rVV10 single point on a slab in our DFT code, with a search for lower electronic states, 2 runs (88 to 98 atoms): 112 to 134 s each on 16 vCPUs (AMD EPYC).", "optB88-vdW single point on a slab in our DFT code, with a search for lower electronic states, 2 runs (88 to 98 atoms): 32 to 105 s each on 16 vCPUs (AMD EPYC, Intel Xeon).", "RPBE single point on a slab in our DFT code, with a search for lower electronic states, 2 runs (88 to 98 atoms): 34 to 78 s each on 16 vCPUs (AMD EPYC, Intel Xeon).", "searches for saddles and their ends with a learned potential, and not DFT (98 atoms): 45 s on one shared H100.", "rev-vdW-DF2 force constants of an adsorbate by finite differences in our DFT code, 2 runs (98 atoms): 751 to 1,102 s each on 16 vCPUs (AMD EPYC, Intel Xeon)."]}